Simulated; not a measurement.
{"formula": "ThCN", "space_group": "C2/m", "property": "infrared spectrum", "method": {"name": "r²SCAN, from the harmonic vibrations at Γ and the Born charges", "program": "dft", "known_error": "In our tests of r²SCAN on 200 measured infrared and Raman lines of 41 crystals, half of the frequencies were within 1.6% and nine in ten within 7%, soft ones worst, but no intensity was compared with a measurement."}, "notes": ["By symmetry, the optical modes are 6Ag + 3Bg, seen in Raman spectra alone; and 2Au + 4Bu, seen in infrared spectra alone.", "Only a few kinds of bond are examined in naming a mode's motion, so it may also stretch others.", "The lines are at their harmonic, transverse frequencies. Stability away from Γ wasn't calculated. Intensities are areas, averaged over directions and for a mole of the formula as it's written. A relative one has the largest as 100, and is null where symmetry forbids the line. Brackets give the direction of the field that is absorbed. Only the main shares of the kinetic energy are given.", "The values leave out spin–orbit coupling.", "The remaining notes are on the crystal's structure and ground state.", "The gap in r²SCAN is typically 20 to 30% too narrow, by our tests."], "caution": "Some of these results are doubtful; see the notes after them.", "structure": {"cell": {"a": 7.004, "b": 3.966, "c": 7.352, "beta": 94.67}, "sites": [["Th", "4i", 0.1811, 0, 0.1997], ["C", "4i", 0.4647, 0, 0.5756], ["N", "4i", 0.1543, 0, 0.8774]], "relaxed_in": "r²SCAN", "starting_structure": "a calculated one from the Materials Project"}, "values": {"infrared_active_lines": 6, "strongest_line_cm-1": 384, "its_intensity_km_per_mol": 1032, "total_intensity_km_per_mol": 3783, "highest_polar_longitudinal_frequency_cm-1": 613, "lines": [{"frequency_cm-1": 93, "symmetry": "Bg", "relative_intensity": null, "raman_active": true, "kinetic_energy": "Th 97%"}, {"frequency_cm-1": 97, "symmetry": "Ag", "relative_intensity": null, "raman_active": true, "kinetic_energy": "Th 98%"}, {"frequency_cm-1": 166, "symmetry": "Ag", "relative_intensity": null, "raman_active": true, "kinetic_energy": "Th 92%"}, {"frequency_cm-1": 200, "symmetry": "Bg", "relative_intensity": null, "raman_active": true, "kinetic_energy": "C 95%", "motion": "turns C₂ groups"}, {"frequency_cm-1": 222, "symmetry": "Au (∥ b)", "relative_intensity": 37, "raman_active": false, "kinetic_energy": "C 91%", "motion": "shifts C₂ groups"}, {"frequency_cm-1": 227, "symmetry": "Bu (⊥ b)", "relative_intensity": 39, "raman_active": false, "kinetic_energy": "C 90%", "motion": "shifts C₂ groups"}, {"frequency_cm-1": 242, "symmetry": "Bu (⊥ b)", "relative_intensity": 42, "raman_active": false, "kinetic_energy": "C 88%", "motion": "shifts C₂ groups"}, {"frequency_cm-1": 256, "symmetry": "Ag", "relative_intensity": null, "raman_active": true, "kinetic_energy": "C 90%", "motion": "turns C₂ groups"}, {"frequency_cm-1": 374, "symmetry": "Au (∥ b)", "relative_intensity": 95, "raman_active": false, "kinetic_energy": "N 92%", "motion": "stretches Th–N"}, {"frequency_cm-1": 384, "symmetry": "Bu (⊥ b)", "relative_intensity": 100, "raman_active": false, "kinetic_energy": "N 92%", "motion": "stretches Th–N"}, {"frequency_cm-1": 443, "symmetry": "Bg", "relative_intensity": null, "raman_active": true, "kinetic_energy": "N 97%", "motion": "stretches Th–N"}, {"frequency_cm-1": 456, "symmetry": "Ag", "relative_intensity": null, "raman_active": true, "kinetic_energy": "N 97%", "motion": "stretches Th–N"}, {"frequency_cm-1": 484, "symmetry": "Ag", "relative_intensity": null, "raman_active": true, "kinetic_energy": "N 99%", "motion": "stretches Th–N"}, {"frequency_cm-1": 526, "symmetry": "Bu (⊥ b)", "relative_intensity": 53, "raman_active": false, "kinetic_energy": "N 90%", "motion": "stretches Th–N"}, {"frequency_cm-1": 1895, "symmetry": "Ag", "relative_intensity": null, "raman_active": true, "kinetic_energy": "C 100%", "motion": "stretches C–C"}]}, "ground_state": {"method": "r²SCAN", "program": "dft", "energy_above_hull_meV_per_atom": 30, "magnetic_order": "none"}, "notes_on_the_results": {"notes": ["The second strongest line, at 374 cm⁻¹, is 95% as strong as the strongest, so a small error could make them change places.", "The Born charges, as means over directions and each element's atoms, are 5.13 for Th, −1.37 for C and −3.76 for N."]}, "run_times": {"this_property": ["r²SCAN DFPT Γ-point phonons, permittivity and Born charges with their ground state (6 atoms, 147 k-points, further k-points of its own for the field's response): 33 s on 16 vCPUs (Intel Xeon)."]}}